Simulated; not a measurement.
{"series": "SiClOCH3* → SiOCH3* + Cl*, on the clean faces of conductors", "what_changes": "the face", "about": "These values are gathered from the members' own records, and the series may have further members that aren't given here. A pair of members is compared in the methods that have both. The methods disagree on it if two put it in opposite orders, each by more than any stated margin, and it's otherwise too close to tell if one is within that margin. Signs are counted likewise. A percentage is null where the mean size is within the margin. Agreement between methods doesn't show that they're right.", "quantities": [{"quantity": "the reaction's energy, in eV", "methods_and_checks": ["Plane-wave PAW DFT. rev-vdW-DF2 made the structures and vibrations, from starts that learned potentials proposed, and r²SCAN+rVV10, optB88-vdW and RPBE are single points on those structures. optB88-vdW is close kin to rev-vdW-DF2, so their agreement shows little, and RPBE has no dispersion, so it binds large fragments too weakly. A star marks what is adsorbed. Each fragment is alone in its cell on a clean face, where a film that grows is crowded and rough. Energies are electronic, with no zero-point energy unless they say so. Against 9 binding energies of H, O and small molecules on Ru, Rh and Ir, derived from measurements, the mean absolute error was 0.33 eV (29% of the mean size) in rev-vdW-DF2, 0.49 (43%) in r²SCAN+rVV10, 0.33 (29%) in optB88-vdW and 0.29 (25%) in RPBE. In rev-vdW-DF2, all of them were too strong. RPBE's error is mostly that of NH₃ and two alkanes, which it binds too weakly or not at all. In rev-vdW-DF2, 7 differences between them of over 0.2 eV (0.61 on average) were 25% off, and 100% had the right sign. So rev-vdW-DF2 missed our pass mark (0.2 eV and 25%, with differences under 50% off and 85% right in sign). Trends between faces are barely tested. No measured case had a halogen, a precursor or a large ligand, or was on Mo or a compound."], "members": [{"member": "HfSi(210)", "rev-vdW-DF2": -0.22, "r²SCAN+rVV10": -0.22, "optB88-vdW": -0.28, "RPBE": -0.34}, {"member": "NbSi₂(10-12)", "rev-vdW-DF2": -0.59, "r²SCAN+rVV10": -0.65, "optB88-vdW": -0.48, "RPBE": -0.72}, {"member": "TaSi₂(10-12)", "rev-vdW-DF2": -0.4, "r²SCAN+rVV10": -0.51, "optB88-vdW": -0.37, "RPBE": -0.51}, {"member": "ZrSi₂(021)", "rev-vdW-DF2": -0.75, "r²SCAN+rVV10": -0.76, "optB88-vdW": -0.64, "RPBE": -0.65}], "agreement": {"margin": 0.05, "all methods but RPBE": {"on_each_member's_sign": {"agree": 4, "disagree": 0}, "on_each_pair's_order": {"agree": 6, "disagree": 0}}, "all methods": {"on_each_member's_sign": {"agree": 4, "disagree": 0}, "on_each_pair's_order": {"agree": 5, "disagree": 1}}, "r²SCAN+rVV10 against rev-vdW-DF2": {"on_each_member's_sign": {"agree": 4, "disagree": 0}, "on_each_pair's_order": {"agree": 6, "disagree": 0}, "mean_difference": -0.045, "mean_absolute_difference_as_percent_of_the_mean_size": 9.2, "mean_absolute_difference_in_changes_between_members_as_percent_of_their_mean_size": 21.3}, "optB88-vdW against rev-vdW-DF2": {"on_each_member's_sign": {"agree": 4, "disagree": 0}, "on_each_pair's_order": {"agree": 6, "disagree": 0}, "mean_difference": 0.0475, "mean_absolute_difference_as_percent_of_the_mean_size": 15.8, "mean_absolute_difference_in_changes_between_members_as_percent_of_their_mean_size": 33.1}, "RPBE against rev-vdW-DF2": {"on_each_member's_sign": {"agree": 4, "disagree": 0}, "on_each_pair's_order": {"agree": 5, "disagree": 1}, "mean_difference": -0.065, "mean_absolute_difference_as_percent_of_the_mean_size": 23.5, "mean_absolute_difference_in_changes_between_members_as_percent_of_their_mean_size": 39.3}}}, {"quantity": "the barrier, as the rise from the reactants to the highest of them, the top and the products, in eV", "methods_and_checks": ["Plane-wave PAW DFT. rev-vdW-DF2 made the structures and vibrations, from starts that learned potentials proposed, and r²SCAN+rVV10, optB88-vdW and RPBE are single points on those structures. optB88-vdW is close kin to rev-vdW-DF2, so their agreement shows little, and RPBE has no dispersion, so it binds large fragments too weakly. A star marks what is adsorbed. Each fragment is alone in its cell on a clean face, where a film that grows is crowded and rough. Energies are electronic, with no zero-point energy unless they say so. Against 15 barriers of small molecules on Ru, Rh, Ir and NiAl, derived from measurements (three are those of functionals that match molecular beams, one of them RPBE), the mean absolute error was 0.41 eV (46% of the mean size) in rev-vdW-DF2, 0.50 (55%) in r²SCAN+rVV10, 0.35 (39%) in optB88-vdW and 0.16 (18%) in RPBE. On average rev-vdW-DF2 put the 7 from the gas 0.56 eV (77%) too low, the 5 splittings on the surface 0.29 eV (31%) too low and the 3 recombinations 0.28 eV (22%) too high. In rev-vdW-DF2, 29 differences between them of over 0.2 eV (0.87 on average) were 58% off, and 86% had the right sign. So rev-vdW-DF2 missed our pass mark (0.2 eV and 25%, with differences under 50% off and 85% right in sign). RPBE met it. Trends between faces are barely tested. No measured case had a halogen, a precursor or a large ligand, or was on Mo or a silicide."], "members": [{"member": "HfSi(210)", "rev-vdW-DF2": 0.06, "r²SCAN+rVV10": 0.14, "optB88-vdW": 0.03, "RPBE": 0.08}, {"member": "NbSi₂(10-12)", "rev-vdW-DF2": 0.47, "r²SCAN+rVV10": 0.52, "optB88-vdW": 0.52, "RPBE": 0.42}, {"member": "TaSi₂(10-12)", "rev-vdW-DF2": 0.39, "r²SCAN+rVV10": 0.45, "optB88-vdW": 0.39, "RPBE": 0.13}, {"member": "ZrSi₂(021)", "r²SCAN+rVV10": 0.58, "optB88-vdW": 0.47, "RPBE": 0.62}]}]}